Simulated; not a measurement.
{"material": "amorphous SiO₂/largely crystalline HfO₂ with an oxide layer of 75% Y and 25% Nb", "family": "dipole layers between amorphous silica and largely crystalline hafnia", "design": {"dopant": "Nb", "codopant": "Y", "share": 75}, "added_cations_1e14_per_cm2": {"Nb": 1.81, "Y": 5.44}, "method": "Learned potentials made this structure. NEP89 quenched the two films, and PET-MAD relaxed them, and then, with every mass set to 25 u, melted the middle of the stack at 5000 K, held it at 3200 K for 4.5 ps, cooled it to 1400 K in 9 ps and then to 100 K, and relaxed it. r²SCAN at 500 eV (PAW, Γ point, dipole correction) then relaxed it for up to 12 steps, towards 0.12 eV/Å. Atoms tagged 0 stayed where the potentials put them, and those tagged 2 moved as one body. The undoped stacks' and crystalline oxides' values were calculated beforehand in the DFT code, with the same PAW files. A threshold shift is the vacuum step of a blank, which is the same stack with a layer of HfO₂, less this stack's.", "check_against_measurements": "This method missed its check: for six elements, differences between mean shifts were 0.32 V off, where 0.25 was allowed and predicting no change gives 0.44. That supports a large change's direction, and not its size. The other quantities are unchecked. No measured shift was compared for Nb. Measured with Y alone, in other stacks: −0.14 V for 0.1 nm of its oxide, and −0.22 V for 0.7 nm (Zheng et al., IEEE Transactions on Electron Devices, 2022).", "limits": "There is no silicon channel, gate metal or fixed charge, and the layer was put at the interface by hand. The potentials have no explicit long-range electrostatics. PET-MAD's energies favour large dipoles more than r²SCAN's do, so it probably exaggerates differences between layers. The slab's free faces can set its gap. The melt's height is fixed by an assumed volume for each oxide, which the added thickness mostly repeats.", "note": "This is one small glass. Its step scatters from glass to glass by 0.6 to 1.2 V, depending on the layer, so only the mean of many is a prediction. A state's shares are as the DFT code divides it among the atoms, and another division would give other shares.", "zero_of_the_shifts": "The blank only adds HfO₂ to HfO₂, which should shift nothing, yet its vacuum step lies 0.26 ± 0.05 V from that of the stack with no layer, for an unknown cause. So the zero of these shifts is unsure by about that much, and those from the blank were mostly more negative than the measured ones.", "threshold_shift_of_all_cells_V": {"mean": -0.374, "standard_error": 0.071, "cells": 128, "mean_from_the_stack_with_no_layer": -0.109}, "r2SCAN": {"vacuum_step_hafnia_less_silica_eV": -1.464, "slab_gap_eV": 3.652, "highest_filled_state_shares": {"Si": 0.03, "O": 0.95, "Hf": 0.0, "Y": 0.01, "Nb": 0.0}, "lowest_empty_state_shares": {"Si": 0.01, "O": 0.31, "Hf": 0.07, "Y": 0.01, "Nb": 0.59}, "threshold_shift_V": -0.402, "largest_force_left_eV_per_angstrom": 0.107, "dopants": {"Nb": {"effective_coordination_number": 4.3, "oxygen_bond_angstrom": 1.903, "share_of_its_oxygens_on_Si": 0.3, "share_of_its_oxygens_on_Hf": 0.4}, "Y": {"effective_coordination_number": 5.3, "oxygen_bond_angstrom": 2.292, "share_of_its_oxygens_on_Si": 0.65, "share_of_its_oxygens_on_Hf": 0.27}}, "Si_O_Si_bridges": 39, "oxygens_on_one_Si": 18, "O_O_bonds": 0}, "structure_from_the_learned_potentials": {"cell_angstrom": [10.5, 10.5, 29.0], "elements": "Si O O O O Si O Si O O O O O O O O Si O O O O Si Si O Si Si Si Si O O O O O O O O O Si O O O Si Si O O O Si O Si Si Si Si O O Si O O O O O O O Si Si O O Si Si O Si O O O O O O O Hf O O O O O O Hf Hf Hf Hf Hf Hf Hf O O Hf Hf Hf Hf Hf Hf Hf Hf Hf Hf O O O O O Hf O O O Hf O O Hf O O O O O O O O O O O O O Hf O O Hf O O O O O Hf O O O O O O O O O O Y Nb O Nb O O Y O O O Y Y O Y O O Y", "tags": "0000011001100101111111111000100010000001101111100111010010010100111111102211121211121211122221211111122122122111212211122212221222112222111221121111111111111111111111", "positions_angstrom": [[9.438, 1.567, 7.17], [3.667, 6.087, 7.33], [10.252, 8.343, 5.55], [7.912, 2.169, 7.323], [0.241, 3.894, 8.451], [1.983, 6.007, 11.302], [5.612, 8.511, 20.31], [0.986, 3.529, 7.078], [6.335, 0.138, 7.084], [9.784, 2.821, 12.294], [4.591, 1.516, 11.235], [3.45, 8.221, 8.853], [4.907, 9.695, 5.193], [1.881, 1.962, 10.51], [9.073, 8.654, 8.049], [3.706, 5.276, 14.623], [10.217, 8.048, 15.237], [7.487, 1.662, 11.119], [1.353, 5.898, 9.822], [1.778, 7.317, 12.24], [6.04, 5.49, 11.948], [6.837, 6.108, 15.969], [8.944, 1.495, 11.86], [3.561, 5.664, 11.273], [10.454, 5.182, 9.375], [6.342, 1.71, 7.44], [2.511, 9.424, 8.263], [1.383, 8.343, 5.753], [7.337, 8.843, 12.28], [2.467, 2.821, 7.2], [5.47, 8.047, 7.133], [5.261, 2.635, 6.624], [8.812, 0.771, 13.288], [9.355, 0.16, 6.389], [1.267, 4.969, 6.404], [10.402, 2.577, 6.314], [9.43, 6.233, 8.79], [3.481, 10.419, 5.604], [10.253, 1.352, 8.564], [1.642, 10.19, 9.393], [5.217, 6.287, 9.292], [2.72, 5.62, 6.083], [7.882, 1.411, 14.524], [9.622, 4.667, 10.646], [5.926, 1.9, 9.004], [6.879, 5.082, 14.719], [2.962, 1.431, 11.726], [7.583, 8.795, 5.804], [6.082, 9.27, 6.269], [6.022, 1.188, 10.45], [5.047, 6.286, 10.93], [9.036, 7.732, 9.382], [2.229, 6.995, 5.319], [10.093, 0.612, 10.998], [9.071, 9.065, 6.46], [2.196, 9.582, 5.034], [1.973, 1.142, 15.53], [1.453, 8.596, 7.359], [3.56, 4.339, 5.416], [9.99, 8.178, 10.591], [3.37, 10.364, 7.245], [7.472, 7.802, 9.886], [4.518, 7.212, 8.142], [3.714, 2.834, 6.103], [6.124, 10.098, 10.218], [9.545, 8.253, 13.766], [6.553, 8.703, 10.912], [10.101, 4.391, 12.138], [5.539, 5.987, 16.974], [0.736, 0.988, 9.821], [6.69, 2.288, 13.88], [3.457, 1.497, 5.174], [0.289, 9.677, 21.939], [3.793, 1.903, 22.147], [3.463, 0.876, 18.192], [2.302, 0.068, 12.232], [3.878, 8.574, 18.279], [7.292, 0.431, 23.528], [2.487, 6.641, 16.549], [7.288, 9.676, 21.941], [1.228, 9.25, 18.008], [5.576, 3.156, 20.322], [2.035, 3.643, 16.971], [5.54, 6.838, 23.959], [7.19, 4.492, 19.867], [3.791, 0.429, 23.527], [8.849, 1.999, 18.714], [7.293, 9.83, 19.757], [1.942, 7.36, 18.41], [2.04, 8.268, 22.424], [9.041, 3.021, 22.443], [9.039, 4.395, 23.913], [2.042, 1.581, 23.963], [5.439, 7.143, 18.831], [5.541, 8.268, 22.423], [0.387, 10.053, 19.767], [2.06, 2.267, 18.466], [5.555, 1.791, 18.268], [3.663, 4.936, 16.653], [3.954, 4.406, 19.941], [3.664, 9.956, 19.81], [7.29, 5.687, 23.538], [3.79, 5.688, 23.538], [7.162, 3.231, 18.237], [9.04, 6.836, 23.959], [5.539, 9.642, 23.89], [8.238, 5.8, 16.743], [2.038, 4.395, 23.912], [5.542, 3.019, 22.444], [0.187, 6.51, 18.562], [0.981, 3.96, 14.638], [5.467, 0.482, 19.818], [0.29, 5.687, 23.537], [4.607, 8.947, 15.4], [3.788, 4.427, 21.958], [0.291, 0.431, 23.527], [4.279, 3.459, 18.156], [8.873, 3.335, 20.204], [7.484, 6.329, 19.103], [0.289, 4.429, 21.957], [5.54, 4.396, 23.912], [7.291, 4.429, 21.957], [1.993, 0.608, 20.165], [0.291, 1.906, 22.148], [9.043, 9.64, 23.892], [2.039, 6.837, 23.957], [2.217, 3.342, 20.129], [3.791, 7.151, 22.142], [0.289, 7.15, 22.14], [9.041, 8.266, 22.424], [5.48, 5.711, 20.244], [0.24, 1.447, 18.328], [2.042, 3.02, 22.444], [9.041, 1.58, 23.965], [7.29, 7.15, 22.141], [7.292, 1.905, 22.149], [6.921, 7.579, 15.276], [8.73, 2.311, 15.59], [8.982, 7.297, 18.102], [5.543, 1.58, 23.966], [2.042, 9.642, 23.892], [3.492, 5.977, 18.751], [9.026, 8.569, 19.803], [3.786, 9.676, 21.939], [5.179, 7.873, 11.253], [1.25, 8.641, 14.982], [5.365, 0.539, 16.714], [7.401, 10.456, 15.147], [9.401, 8.518, 16.551], [5.336, 3.9, 13.564], [6.192, 9.466, 16.135], [2.024, 8.442, 20.282], [2.418, 2.761, 14.856], [7.422, 0.69, 18.233], [1.19, 4.867, 12.22], [0.508, 9.15, 12.248], [3.061, 2.537, 12.995], [9.209, 5.214, 13.19], [4.166, 3.089, 15.507], [1.851, 6.328, 14.351], [7.722, 7.001, 13.203], [9.042, 0.556, 20.112], [9.347, 4.412, 15.261], [10.43, 6.423, 15.376], [6.776, 8.605, 17.922], [2.761, 9.755, 16.307]]}, "structure_after_r2SCAN": {"cell_angstrom": [10.5, 10.5, 29.0], "elements": "Si O O O O Si O Si O O O O O O O O Si O O O O Si Si O Si Si Si Si O O O O O O O O O Si O O O Si Si O O O Si O Si Si Si Si O O Si O O O O O O O Si Si O O Si Si O Si O O O O O O O Hf O O O O O O Hf Hf Hf Hf Hf Hf Hf O O Hf Hf Hf Hf Hf Hf Hf Hf Hf Hf O O O O O Hf O O O Hf O O Hf O O O O O O O O O O O O O Hf O O Hf O O O O O Hf O O O O O O O O O O Y Nb O Nb O O Y O O O Y Y O Y O O Y", "tags": "0000011001100101111111111000100010000001101111100111010010010100111111102211121211121211122221211111122122122111212211122212221222112222111221121111111111111111111111", "positions_angstrom": [[9.438, 1.567, 7.17], [3.667, 6.087, 7.33], [10.252, 8.343, 5.55], [7.912, 2.169, 7.323], [0.241, 3.894, 8.451], [1.989, 5.866, 11.278], [5.64, 8.021, 20.215], [0.986, 3.529, 7.078], [6.335, 0.138, 7.084], [9.731, 2.673, 12.254], [4.574, 1.42, 11.215], [3.45, 8.221, 8.853], [4.907, 9.695, 5.193], [1.847, 1.889, 10.528], [9.073, 8.654, 8.049], [3.719, 4.921, 14.553], [10.214, 7.718, 15.198], [7.463, 1.513, 11.12], [1.34, 5.862, 9.81], [1.77, 7.129, 12.26], [6.039, 5.306, 11.877], [6.832, 5.706, 15.848], [8.924, 1.323, 11.839], [3.561, 5.519, 11.216], [10.436, 5.169, 9.364], [6.342, 1.71, 7.44], [2.511, 9.424, 8.263], [1.383, 8.343, 5.753], [7.335, 8.683, 12.294], [2.467, 2.821, 7.2], [5.47, 8.047, 7.133], [5.261, 2.635, 6.624], [8.854, 0.553, 13.25], [9.355, 0.16, 6.389], [1.267, 4.969, 6.404], [10.402, 2.577, 6.314], [9.43, 6.233, 8.79], [3.481, 10.419, 5.604], [10.253, 1.352, 8.564], [1.631, 10.16, 9.379], [5.218, 6.253, 9.266], [2.72, 5.62, 6.083], [7.88, 1.076, 14.507], [9.611, 4.595, 10.616], [5.924, 1.826, 9.012], [6.861, 4.701, 14.596], [2.937, 1.288, 11.69], [7.583, 8.795, 5.804], [6.082, 9.27, 6.269], [6.0, 1.067, 10.434], [5.049, 6.147, 10.9], [9.024, 7.718, 9.369], [2.229, 6.995, 5.319], [10.072, 0.488, 10.96], [9.071, 9.065, 6.46], [2.196, 9.582, 5.034], [1.98, 0.722, 15.425], [1.453, 8.596, 7.359], [3.56, 4.339, 5.416], [9.98, 8.126, 10.586], [3.37, 10.364, 7.245], [7.464, 7.741, 9.874], [4.518, 7.212, 8.142], [3.714, 2.834, 6.103], [6.069, 9.973, 10.24], [9.544, 7.97, 13.738], [6.533, 8.587, 10.935], [10.105, 4.228, 12.079], [5.549, 5.567, 16.865], [0.707, 0.925, 9.818], [6.68, 1.949, 13.883], [3.457, 1.497, 5.174], [0.321, 9.159, 21.827], [3.826, 1.385, 22.036], [3.462, 0.398, 18.104], [2.294, -0.095, 12.162], [3.904, 8.102, 18.185], [7.324, -0.088, 23.416], [2.484, 6.197, 16.473], [7.32, 9.158, 21.829], [1.256, 8.783, 17.925], [5.601, 2.661, 20.207], [2.048, 3.192, 16.868], [5.572, 6.319, 23.847], [7.223, 4.006, 19.758], [3.824, -0.089, 23.415], [8.868, 1.53, 18.548], [7.312, 9.36, 19.648], [1.95, 6.893, 18.319], [2.072, 7.75, 22.312], [9.073, 2.503, 22.332], [9.071, 3.877, 23.801], [2.074, 1.062, 23.851], [5.467, 6.67, 18.74], [5.573, 7.749, 22.312], [0.391, 9.581, 19.667], [2.076, 1.797, 18.375], [5.568, 1.334, 18.189], [3.689, 4.529, 16.567], [3.98, 3.926, 19.835], [3.673, 9.468, 19.715], [7.322, 5.169, 23.426], [3.822, 5.17, 23.426], [7.168, 2.777, 18.122], [9.072, 6.318, 23.847], [5.571, 9.124, 23.779], [8.224, 5.392, 16.632], [2.07, 3.877, 23.8], [5.574, 2.501, 22.332], [0.199, 6.023, 18.47], [0.952, 3.617, 14.565], [5.477, -0.01, 19.712], [0.322, 5.168, 23.425], [4.653, 8.524, 15.315], [3.821, 3.909, 21.846], [0.324, -0.088, 23.415], [4.282, 2.995, 18.054], [8.891, 2.825, 20.079], [7.526, 5.853, 19.01], [0.322, 3.91, 21.845], [5.572, 3.877, 23.8], [7.323, 3.911, 21.846], [2.002, 0.118, 20.07], [0.323, 1.387, 22.036], [9.076, 9.122, 23.78], [2.071, 6.318, 23.845], [2.257, 2.839, 20.04], [3.823, 6.633, 22.03], [0.322, 6.632, 22.028], [9.073, 7.748, 22.312], [5.514, 5.215, 20.125], [0.269, 0.984, 18.2], [2.075, 2.501, 22.332], [9.074, 1.061, 23.854], [7.322, 6.632, 22.029], [7.325, 1.387, 22.037], [6.938, 7.195, 15.195], [8.734, 1.945, 15.602], [9.01, 6.837, 18.001], [5.576, 1.062, 23.854], [2.074, 9.124, 23.78], [3.5, 5.513, 18.67], [9.051, 8.088, 19.703], [3.818, 9.158, 21.827], [5.182, 7.722, 11.293], [1.258, 8.288, 14.959], [5.351, 0.11, 16.614], [7.423, 10.096, 15.074], [9.387, 8.17, 16.517], [5.29, 3.544, 13.476], [6.23, 9.055, 16.05], [2.062, 7.941, 20.184], [2.374, 2.395, 14.852], [7.416, 0.227, 18.125], [1.202, 4.675, 12.151], [0.511, 8.976, 12.268], [3.048, 2.339, 12.974], [9.232, 5.036, 13.15], [4.16, 2.717, 15.421], [1.845, 5.98, 14.301], [7.703, 6.762, 13.101], [9.063, 0.079, 19.962], [9.324, 4.061, 15.147], [10.422, 6.093, 15.35], [6.791, 8.153, 17.838], [2.824, 9.352, 16.249]]}, "run_times": ["melt and quench of 2 cells with the learned potential PET-MAD, 64 runs (166 atoms): 2,129 to 5,341 s each on 4 vCPUs (AMD EPYC, Intel Xeon).", "r²SCAN relaxation, 128 runs (166 atoms): 112 to 781 s each on 16 vCPUs (AMD EPYC, Intel Xeon).", "HSE06 single point, 4 runs (166 atoms): 390 to 720 s each on 16 vCPUs (AMD EPYC, Intel Xeon)."]}